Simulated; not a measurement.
{"formula": "NaMgNpCl6", "space_group": "P-31c", "property": "magnetic ground state among collinear orders", "method": {"name": "r²SCAN+rVV10", "program": "dft", "known_error": "On compounds of Ce, Yb and the actinides in our tests, it told rightly whether a magnet has a net moment or is an antiferromagnet in 29 of 41, and gave moments to 30 of 43 that have no magnetic order."}, "notes": ["The moments are spins alone, and a site's is that within a sphere whose radius is about 0.4 of its atom's shortest bond.", "The values with spin–orbit coupling rest on a further run, with no atom moved and the spins started along c. All the others leave it out. A small change in an actinide's spin doesn't show that the coupling matters little.", "A partly filled 5f shell has several states in r²SCAN, and a calculation can end in one that is up to 0.1 eV per atom above the lowest, with another gap and another ranking of the magnetic orders.", "The moments on neptunium are the spins alone, without the orbital moment, which opposes the spin and is usually as large or larger. The real moments on neptunium, and their order, may be quite different, or they may vanish.", "r²SCAN puts the filled 5f levels of neptunium too high and the empty ones too low, so the real gap may be much wider than r²SCAN's, as it was by 1.5 to 2 eV in our tests of three dioxides.", "With spin–orbit coupling a gap in r²SCAN+rVV10 is usually too narrow, so it needn't be nearer the real one than the gap without."], "caution": "Some of these results are doubtful; see the notes after them.", "values": {"magnetic_order": "ferromagnetic", "kind_of_order_is_decided_in_this_method": false, "net_moment_μB_per_formula_unit": 4.0, "magnetisation_T": 0.2, "site_moments_μB": {"Np": 3.69}, "with_spin_orbit": {"sizes_of_spin_moments_μB": {"Np": 3.56}, "net_spin_moment_μB_per_formula_unit": 3.88}, "without_it_on_the_same_k_points": {"sizes_of_spin_moments_μB": {"Np": 3.69}, "net_spin_moment_μB_per_formula_unit": 4.0}, "list_of_orders": [{"order": "spins opposed in 2/3 of the Np–Np pairs at 6.76 Å and 1/3 at 7.07 Å", "energy_meV_per_magnetic_atom": -0.1}, {"order": "spins opposed in 2/3 of the Np–Np pairs at 6.76 Å and 2/3 at 7.07 Å", "energy_meV_per_magnetic_atom": -0.1}, {"order": "spins opposed in 2/3 of the Np–Np pairs at 6.76 Å and half at 7.07 Å", "energy_meV_per_magnetic_atom": 0.0}, {"order": "spins opposed in none of the Np–Np pairs at 6.76 Å and all at 7.07 Å", "energy_meV_per_magnetic_atom": 0.0}, {"order": "parallel spins", "energy_meV_per_magnetic_atom": 0}]}, "structure": {"cell": {"a": 6.764, "c": 11.797}, "sites": [["Na", "2b", 0, 0, 0], ["Mg", "2c", "1/3", "2/3", 0.25], ["Np", "2d", "2/3", "1/3", 0.25], ["Cl", "12i", 0.0283, 0.3631, 0.1293]], "relaxed_in": "r²SCAN+rVV10", "starting_structure": "a calculated one from the Alexandria database"}, "ground_state": {"method": "r²SCAN+rVV10", "program": "dft", "energy_above_hull_meV_per_atom": 65}, "notes_on_the_results": {"notes": ["By their coarse meshes of k-points, the list's energies can be several meV off.", "The lowest orders that were compared lie within 1 meV per magnetic atom of each other, so in this method the crystal would order only below about 10 K, if at all, unless other pairs of spins couple more strongly.", "The magnetic order is undecided, since the lowest states are too close to rank with confidence. One of them has opposed spins and no net moment, and the values are for another.", "This is the lowest state found from six collinear starts. The list's distances and energies, per Np, are from rougher runs with fewer k-points, on the structure relaxed from parallel spins. The differences below zero are too small for those runs to tell, and the lowest had no final run. The list leaves out further states, from 0.0 up.", "A run with spin–orbit coupling can settle in several states, so it was started both afresh and from the saved density of a run without the coupling. The start from the density gives the values with the coupling, since it ended 26 meV per Np atom below the fresh start, which had a gap of 1.84 eV. These starts can't rule out a still lower state. Each run that read the density was on the DFT code, and its time includes a repeat of the run that saved it."]}}